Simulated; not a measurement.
{"formula": "MnRh2Al3", "space_group": "P4/mmm", "property": "electric field gradients and quadrupole couplings", "method": {"name": "r²SCAN", "program": "dft", "known_error": "In our tests on 74 crystals, none a known magnet or with a U, 83 quadrupole couplings lay typically 10% from the measured ones, but small ones can be far off, and in four salts with nearly degenerate d orbitals Fe's Mössbauer splittings were mostly 1.6 to 3 times too large."}, "notes": ["The gradients are for atoms at rest. Vzz is the tensor's principal value of largest size. A coupling is the size of eQVzz/h, for the isotope's tabulated quadrupole moment Q (Stone, IAEA, INDC(NDS)-0833, 2021). A site's number counts its element's sites in the structure's order.", "The gradients are those of the magnetic state, whose order, uneven filling of the orbitals or slight distortion can give a site a gradient or an asymmetry that the structure's symmetry forbids. Where it makes a site's atoms differ, the largest is given. An NQR line leaves out the hyperfine field of that order, which would split it.", "The remaining notes are on the crystal's structure and ground state.", "r²SCAN can give a metal moments that are too large, or that the real one lacks, and can choose the wrong order."], "caution": "Some of these results are doubtful; see the notes after them.", "values": {"sites": {"Mn": {"Vzz_1e21_V_per_m2": 2.61, "asymmetry": 0.0, "isotope": "55Mn", "quadrupole_coupling_size_MHz": 20.8, "highest_NQR_line_MHz": 6.25}, "Rh": {"Vzz_1e21_V_per_m2": 3.02, "asymmetry": 0.0}, "Al1": {"Vzz_1e21_V_per_m2": -0.09, "asymmetry": 0.0, "Vzz_axis": "along c", "isotope": "27Al", "quadrupole_coupling_size_MHz": 0.336, "highest_NQR_line_MHz": 0.101}, "Al2": {"Vzz_1e21_V_per_m2": -0.35, "asymmetry": 0.0, "Vzz_axis": "along c", "isotope": "27Al", "quadrupole_coupling_size_MHz": 1.24, "highest_NQR_line_MHz": 0.371}}}, "structure": {"cell": {"a": 2.925, "c": 9.366}, "sites": [["Mn", "1a", 0, 0, 0], ["Rh", "2g", 0, 0, 0.3373], ["Al", "1d", 0.5, 0.5, 0.5], ["Al", "2h", 0.5, 0.5, 0.1737]], "relaxed_in": "r²SCAN", "starting_structure": "a calculated one from the Alexandria database"}, "ground_state": {"method": "r²SCAN", "program": "dft", "energy_above_hull_meV_per_atom": 24, "magnetic_order": "ferromagnetic", "kind_of_order_is_decided_in_this_method": false}, "notes_on_the_results": {"notes": ["By Löwdin's projections, Al1's p orbital along the axis of Vzz holds 0.73 electrons, and the two across it 0.72 each on average; Al2's p orbital along the axis of Vzz holds 0.81 electrons, and the two across it 0.77 each on average. These counts move charge from anions to cations, so they compare only between sites with like neighbours, and to about 0.03 electron. In our tests an imbalance of under 0.2 electron followed the gradient poorly.", "At Mn and Rh, a coarser mesh of k-points may change the gradient by up to a quarter, or by 0.04 × 10²¹ V/m² where it is small.", "The remaining notes are on the crystal's structure and ground state.", "The magnetic order is undecided, since the lowest states are too close to rank with confidence."]}, "run_times": {"this_property": ["r²SCAN single point with electric field gradients, 2 runs (6 atoms, spin-polarised): 29 s (2,250 k-points) and 57 s (4,704 k-points) on 16 vCPUs (AMD EPYC).", "r²SCAN single point (6 atoms, 1,152 k-points, spin-polarised): 44 s on 4 vCPUs (AMD EPYC).", "Together these used 26 vCPU-minutes."]}}